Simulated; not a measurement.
{"formula": "LuWO4", "space_group": "P2/c", "property": "surface energy and band edges", "of": {"face": "(0 0 1)", "termination": "half a plane of O, with half a plane of O at 0.16 Å and O at 0.60 Å beneath it as cut"}, "method": {"name": "r²SCAN+U (U = 3 eV on W) on a slab, with HSE06 for the band edges that are marked so", "program": "dft", "known_error": "Magnets with a gap are untested, and on ten faces of other crystals ionisation energies were on average 0.8 eV too low in r²SCAN and 0.4 eV off in HSE06, and up to 1.7 and 1.1 too low. No slab in those tests had a U."}, "notes": ["Those differ slightly, which adds to the error of any difference between the runs, and can by itself fail a check.", "The slab was started in the crystal's magnetic order, and no other was tried at the face.", "The band edges are the crystal's own, and leave out the face's states in the gap.", "The moments are sizes, for each element's outermost atoms, however deep those lie. Each is within a sphere whose radius is about 0.4 of its atom's shortest bond, so a change in that bond at the face changes the value by that alone.", "The cut isn't flat, but goes round some atoms.", "The cut breaks 14.7 Lu–O (2.24 to 2.46 Å) and 7.3 W–O (1.95 to 2.23 Å) bonds per nm², for the two new faces together.", "The slab is bare and stoichiometric. A learned potential (PET-OMat) chose its cut and starting positions, from which r²SCAN+U relaxed it, with its middle held. A reconstruction may have been missed.", "The values leave out spin–orbit coupling.", "The remaining notes are on the crystal's structure and ground state.", "The gap in r²SCAN+U may be too narrow, but a U on Mo or W can also open a gap in a crystal that is really a metal.", "The magnetic orders were compared without spin–orbit coupling, which is strong on W, and can change which is lowest.", "r²SCAN+U can choose the wrong magnetic order, or give one to a crystal that really has none.", "A U can give moments to a compound with one d electron that really has none, as it does the metal SrVO₃, and VO₂, whose ions really pair."], "caution": "Some of these results are doubtful; see the notes after them.", "values": {"surface_energy_J_per_m2": 1.23, "ionisation_energy_eV": 5.38, "electron_affinity_eV": 3.84, "ionisation_energy_hse06_eV": 5.14, "electron_affinity_hse06_eV": 3.59, "gap_at_face_eV": 1.11, "filled_surface_states_above_valence_top_eV": 0.32, "empty_surface_states_below_conduction_bottom_eV": 0.11, "tensile_surface_stress_averaged_over_directions_N_per_m": 1.6, "outer_atoms_move_out_from_slab_middle_A": {"O": -0.28}, "moment_within_spheres_of_topmost_atoms_μB": {"W": 0.32}, "their_moment_within_spheres_in_the_crystal_μB": {"W": 0.4}}, "structure": {"cell": {"a": 5.07, "b": 5.38, "c": 5.214, "beta": 96.29}, "sites": [["Lu", "2e", 0, 0.2348, 0.25], ["W", "2f", 0.5, 0.6978, 0.25], ["O", "4g", 0.2422, 0.0838, 0.6012], ["O", "4g", 0.2625, 0.4353, 0.9851]], "relaxed_in": "r²SCAN+U (U = 3 eV on W)", "starting_structure": "a calculated one from the Materials Project", "slab": {"atoms": 72, "thickness_A": 15.5, "surface_cell": {"a": 5.07, "b": 10.76, "gamma": 90.0}}}, "ground_state": {"method": "r²SCAN+U", "program": "dft", "energy_above_hull_meV_per_atom": 9, "magnetic_order": "antiferromagnetic"}, "notes_on_the_results": {"notes": ["In HSE06 the crystal and the slab may have their open shells in different states, so its band edges are less sure.", "The surface stress isn't converged with thickness: a thinner slab gives 1.3 N/m.", "In the slab's middle, the orbitals that have a U started from the crystal's own filling. Near its faces they went on from a thinner slab's, which had started from that too. The free atoms were slightly shaken. Some or all of the outer W ions ended in another filling than the crystal's. The outer ions' other fillings weren't searched, and one may lie lower.", "The remaining notes are on the crystal's structure and ground state.", "Learned potentials relaxed some other structures of this formula and put them higher, and DFT didn't calculate them, so one may still be lower.", "A U works against bonds between atoms of Mo or W, and favours moments in their place. In this crystal, atoms of Mo or W have moments, and their polyhedra share edges or faces. Not all such neighbours really bond. But if these do, their moments, their couplings and the gap may be false, and a form with shorter bonds may be more stable. An oxide may also seem much more stable than it is: of 36 with such moments, the U lowered the energy above the hull in 28, and by over 100 meV per atom in 11."]}, "run_times": {"this_property": ["The learned potential PET-OMat, first guess at the structure, which DFT may not use (12 atoms): 11 s on 4 vCPUs (AMD EPYC).", "The learned potential PET-OMat, screening and relaxations of candidate slabs, 3 runs (at most 96 atoms): from 93 s (1 face) to 4.8 min (12 faces) on 16 vCPUs (Intel Xeon), summing to 7.9 min.", "r²SCAN+U relaxation in a fixed cell, 3 runs (spin-polarised): from 13 s (12 atoms, 72 k-points, 5 steps) to 1.7 min (24 atoms, 16 k-points, cell with vacuum, 10 steps) on 16 vCPUs (AMD EPYC), summing to 3.4 min.", "r²SCAN+U relaxation in a fixed cell (12 atoms, 80 k-points, spin-polarised, 6 steps): 4 s on one H100 GPU.", "r²SCAN+U single point, 3 runs (spin-polarised): from 15 s (12 atoms, 80 k-points) to 66 s (24 atoms, 16 k-points, cell with vacuum) on 4 vCPUs, summing to 2.2 min.", "r²SCAN+U single point (48 atoms, 9 k-points, spin-polarised, cell with vacuum): 33 s on 16 vCPUs (AMD EPYC).", "r²SCAN+U relaxation in a fixed cell, 5 runs (spin-polarised): from 52 s (24 atoms, 40 k-points, 6 steps) to 4.7 min (72 atoms, 8 k-points, cell with vacuum, 7 steps) on 16 vCPUs (Intel Xeon), summing to 14 min.", "r²SCAN+U single point, 8 runs (spin-polarised): from 8 s (24 atoms, 9 k-points, cell with vacuum) to 1.9 min (72 atoms, 8 k-points, cell with vacuum) on 16 vCPUs, summing to 7.1 min.", "r²SCAN+U single point with band energies, 3 runs (spin-polarised, cell with vacuum): from 99 s (36 atoms, 16 k-points, bands at 38 k-points) to 4.0 min (72 atoms, 9 k-points, bands at 20 k-points) on 16 vCPUs, summing to 7.4 min.", "r²SCAN+U single point with band energies (12 atoms, 54 k-points, bands at 1 k-point, spin-polarised): 21 s on 4 vCPUs (Intel Xeon).", "HSE06 single point with band energies (12 atoms, 54 k-points, bands at 4 k-points, spin-polarised): 41 s on 16 vCPUs (AMD EPYC).", "PBEsol+U single point, 2 runs (12 atoms, 3×3×3 k-mesh, spin-polarised): 6 to 9 s each on 4 vCPUs.", "PBEsol+U search for the lowest filling of the orbitals (12 atoms, 3×3×3 k-mesh, spin-polarised, light settings): 36 s on 4 vCPUs (Intel Xeon 6975P-C).", "HSE06 single point with band energies (12 atoms, 54 k-points, bands at 4 k-points, spin-polarised): 2.0 min on 16 vCPUs (AMD EPYC).", "HSE06 single point, 3 runs (spin-polarised, cell with vacuum): from 17 min (24 atoms, 9 k-points) to 52 min (48 atoms, 6 k-points) on 16 vCPUs, summing to 1.9 h.", "Together these used 42 vCPU-hours and 4 s of an H100.", "These runs were for 3 cuts of its faces together."]}}